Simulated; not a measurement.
{"formula": "Ce2O2S", "space_group": "P-3m1", "property": "band gap and magnetic moments under pressure", "method": {"name": "r²SCAN, from cells of slightly less and more volume with the shape and atoms relaxed, at 0 K", "program": "dft", "known_error": "In our tests of r²SCAN on nine mostly stiff crystals without moments, the gap's dE/d ln V was on average 1.0 eV from the measured one and its dE/dP 7 meV per GPa, though a soft crystal's error per GPa can be many times that, and those tests say nothing of a magnet's slopes."}, "notes": ["The remaining notes are on the crystal's structure and ground state.", "r²SCAN leaves the 4f electron of trivalent Ce at the Fermi level, which can make an insulator a metal. A partly filled 4f shell has several states in r²SCAN, and a calculation can end in one that is up to 0.1 eV per atom above the lowest.", "Beside the open 4f shell of trivalent Ce, Eu or Yb, the gap in r²SCAN usually opens at the 4f levels, and was 4 to 8 times too narrow in our tests on five oxides.", "r²SCAN can choose the wrong magnetic order, or give one to a crystal that really has none."], "caution": "Some of these results are doubtful; see the notes after them.", "structure": {"cell": {"a": 3.989, "c": 6.896}, "sites": [["Ce", "2d", "1/3", "2/3", 0.2811], ["O", "2d", "1/3", "2/3", 0.6284], ["S", "1a", 0, 0, 0]], "relaxed_in": "r²SCAN", "starting_structure": "a calculated one from the Materials Project"}, "values": {"gap_slope_with_pressure_meV_per_GPa": null, "gap_slope_with_log_volume_eV": null, "least_direct_gap_slope_with_log_volume_eV": null, "log_moment_slope_with_log_volume": 0.13, "hydrostatic_bulk_modulus_GPa": 100}, "ground_state": {"method": "r²SCAN", "program": "dft", "energy_above_hull_meV_per_atom": 0, "band_gap_eV": 0.16, "magnetic_order": "ferromagnetic", "kind_of_order_is_decided_in_this_method": false}, "notes_on_the_results": {"notes": ["With 1% less and more volume (steps of 0.01 in ln V), and the shape and atoms relaxed, in the same magnetic order, the pressure changes by +0.98 and −1.02 GPa, which is a bulk modulus of 100 GPa. Each 1% of volume changes a by 0.30% and c by 0.40%.", "The r²SCAN gap changes by −58 meV when squeezed and by +35 meV when stretched. Those make no single slope. The squeezed side alone gives a dE/d ln V of 5.76 eV and the stretched side 3.49, and neither counts as a result.", "The least direct gap changes by −52 meV when squeezed and by +19 meV when stretched. Those make no single slope. The squeezed side alone gives a dE/d ln V of 5.17 eV and the stretched side 1.91, and neither counts as a result.", "The integral of the spin density's size, which is 0.43 μB per atom, changes by −0.13% when squeezed and by +0.14% when stretched, so d ln m/d ln V is 0.13. The net moment doesn't change.", "Its elastic constants didn't settle whether the structure is mechanically stable, and these results are for it with its symmetry kept.", "The remaining notes are on the crystal's structure and ground state.", "The magnetic order is undecided, since no other order was obtained on this structure.", "The gap depends on the order: in r²SCAN and on the same k-points, another state, with opposed spins and no net moment, has a gap that is 0.20 eV wider.", "A distortion to a lower symmetry shifts atoms by up to 0.01 Å, which is averaged out in the structure that is given."]}, "run_times": {"this_property": ["r²SCAN relaxation in a fixed cell, with its SCF unconverged, 6 runs (10 atoms, 192 k-points, spin-polarised): 82 s to 1.7 min each on 16 vCPUs (AMD EPYC), summing to 9.2 min.", "r²SCAN relaxation in a fixed cell, 9 runs (10 atoms, 192 k-points, spin-polarised): from 2.3 min (4 steps) to 12 min (5 steps) on 16 vCPUs (AMD EPYC), summing to 63 min.", "r²SCAN single point (5 atoms, 960 k-points, spin-polarised): 3.0 min on 16 vCPUs (AMD EPYC).", "r²SCAN single point, 2 runs (5 atoms, 384 k-points, spin-polarised): 4.2 min each on 4 vCPUs (AMD EPYC).", "r²SCAN single point with band energies, 3 runs (5 atoms, spin-polarised): from 1.9 min (384 k-points, bands at 342 k-points) to 3.4 min (960 k-points, bands at 341 k-points) on 16 vCPUs (AMD EPYC), summing to 7.1 min.", "Together these used 22 vCPU-hours."]}}